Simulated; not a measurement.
{"formula": "Hf2Co", "space_group": "Fd-3m", "property": "electric field gradients and quadrupole couplings", "method": {"name": "r²SCAN", "program": "dft", "known_error": "In our tests on 74 crystals, 83 quadrupole couplings of various elements lay typically 10% from the measured ones, and within 25% four times in five, though small ones can be far off."}, "notes": ["The gradients are for atoms at rest. Vzz is the tensor's principal value of largest size. A coupling is the size of eQVzz/h, for the isotope's tabulated quadrupole moment Q (Stone, IAEA, INDC(NDS)-0833, 2021). A site's number counts its element's sites in the structure's order.", "Spin–orbit coupling is left out, which can move the gradients at and beside Hf. In our tests it moved some heavy elements' by next to nothing, and Bi's in Bi₂Se₃ by over half.", "The remaining notes are on the crystal's structure and ground state.", "A real form can lie above another if it is made at high pressure or temperature. DFT can also misrank two forms, as r²SCAN puts rutile above anatase, and hcp Co above bcc.", "r²SCAN puts the magnetic metals Cr, Fe and Co too low in energy beside many of their compounds, so one that has been made can seem unstable, most of all where that element is among its competing phases."], "caution": "Some of these results are doubtful; see the notes after them.", "values": {"sites": {"Hf1": {"Vzz_1e21_V_per_m2": 2.44, "asymmetry": 0.0, "isotope": "177Hf", "quadrupole_coupling_size_MHz": 199, "highest_NQR_line_MHz": 42.7}, "Hf2": {"Vzz_1e21_V_per_m2": -19.6, "asymmetry": 0.38, "isotope": "177Hf", "quadrupole_coupling_size_MHz": 1599, "highest_NQR_line_MHz": 337}, "Co": {"Vzz_1e21_V_per_m2": 6.1, "asymmetry": 0.0, "Vzz_axis": "along ⟨111⟩", "isotope": "59Co", "quadrupole_coupling_size_MHz": 61.9, "highest_NQR_line_MHz": 13.3}}}, "structure": {"origin_choice": 2, "cell": {"a": 11.963}, "sites": [["Hf", "16c", 0, 0, 0], ["Hf", "48f", 0.4372, 0.125, 0.125], ["Co", "32e", 0.2223, 0.2223, 0.2223]], "relaxed_in": "r²SCAN", "starting_structure": "a calculated one from the Materials Project"}, "ground_state": {"method": "r²SCAN", "program": "dft", "energy_above_hull_meV_per_atom": 85, "magnetic_order": "none"}, "notes_on_the_results": {"notes": ["Among the atoms of Co, Vzz lies along 4 different directions.", "By Löwdin's projections, Co's d orbitals hold 7.90 electrons, and dxy + dx²−y² − (dxz + dyz)/2 − dz² is +0.03, with z along the axis of Vzz. These counts move charge from anions to cations, so they compare only between sites with like neighbours, and to about 0.03 electron. A positive imbalance makes Vzz more positive, but uneven p orbitals, which aren't counted, often outweigh it.", "At Hf1 and Hf2, a coarser mesh of k-points may change the gradient by up to a quarter, or by 0.04 × 10²¹ V/m² where it is small.", "The remaining notes are on the crystal's structure and ground state.", "Another structure of this formula, one built by analogy in space group I4/mcm, lies 14 meV per atom below the crystal."]}, "run_times": {"this_property": ["r²SCAN single point with electric field gradients (24 atoms, 432 k-points): 31 s on 16 vCPUs (AMD EPYC).", "r²SCAN single point with electric field gradients (24 atoms, 6×6×6 k-mesh): 63 s on 4 vCPUs (AMD EPYC).", "r²SCAN single point (24 atoms, 6×6×6 k-mesh): 95 s on 4 vCPUs (AMD EPYC).", "Together these used 19 vCPU-minutes."]}}